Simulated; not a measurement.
{"formula": "CrSeI", "space_group": "Cmcm", "property": "band gap", "method": {"name": "HSE06, without phonons or spin–orbit coupling", "program": "dft", "known_error": "In our tests on 44 magnetic insulators of 3d metals, HSE06 missed the measured gap, mostly an edge of absorption, by 0.7 eV on average, and was usually too wide."}, "notes": ["The least direct gap is taken within one spin.", "Spin–orbit coupling, which is left out, may narrow this gap.", "In our tests on 207 iodides, it took 0.2 eV off the gap in the median, and up to 0.5.", "HSE06's band edges were sought on its k-mesh, at points where the ground state's bands lie at or near their edges, and where its own levels pointed to a narrower gap. So a place that symmetry doesn't fix is usually taken from those bands, and is only rough.", "HSE06 can hold up moments and open a false gap in a compound that is really a metal, as many with one d electron or a mixed valence are.", "HSE06 with spin–orbit coupling isn't set up here for magnets.", "Coordinates of k are in the reciprocal axes of the conventional cell.", "The remaining notes are on the crystal's structure and ground state.", "The ground state's two gaps alone don't show whether spin–orbit coupling has inverted the bands.", "r²SCAN+rVV10 can choose the wrong magnetic order, or give one to a crystal that really has none."], "caution": "The crystal's structure or ground state is in some doubt; see the notes after the results.", "values": {"band_gap_eV": 0.92, "gap_type": "indirect", "valence_top_at": "zone-boundary point k = (0, 1, 0)", "conduction_bottom_at": "near k = (0.43, 1, 0)", "least_direct_gap_eV": 1.0, "least_direct_gap_at": "zone-boundary point k = (0, 1, 0)", "band_gap_with_spin_orbit_eV": null}, "structure": {"cell": {"a": 3.763, "b": 18.777, "c": 4.991}, "sites": [["Cr", "4c", 0, 0.1934, 0.25], ["Se", "4c", 0, 0.7833, 0.25], ["I", "4c", 0, 0.5891, 0.25]], "relaxed_in": "r²SCAN+rVV10", "starting_structure": "a calculated one from the Alexandria database"}, "ground_state": {"method": "r²SCAN+rVV10", "program": "dft", "energy_above_hull_meV_per_atom": 21, "band_gap_eV": 0.46, "band_gap_with_spin_orbit_eV": 0.29, "magnetic_order": "ferromagnetic", "kind_of_order_is_decided_in_this_method": false}, "notes_on_the_results": {"notes": ["Both edges belong to the majority spin.", "The remaining notes are on the crystal's structure and ground state.", "Another structure of this formula, one from Alexandria in space group Pmmn, lies 16 meV per atom below the crystal.", "The magnetic order is undecided, since the lowest states are too close to rank with confidence.", "The gap depends on the order: in r²SCAN+rVV10 and on the same k-points, another state, with opposed spins and no net moment, has a gap that is 0.07 eV wider."]}, "run_times": {"this_property": ["HSE06 single point with band energies, 2 runs (6 atoms, 60 k-points, bands at 2 k-points, spin-polarised): 27 to 33 s each on 16 vCPUs (AMD EPYC).", "PBEsol+U single point, 6 runs (6 atoms, 36 k-points, spin-polarised): 7 to 16 s each on 4 vCPUs, summing to 67 s.", "PBEsol+U search for the lowest filling of the orbitals (6 atoms, 36 k-points, spin-polarised, light settings): 58 s on 4 vCPUs (Intel Xeon).", "Together these used 24 vCPU-minutes."]}}